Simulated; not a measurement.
{"formula": "Sr5Co2F16", "space_group": "Ccce", "property": "altermagnetism and spin splitting", "method": {"name": "r²SCAN+U (U = 2.3 eV on Co)", "program": "dft", "known_error": "Its classing of a given order agreed with a second analysis for all 137 antiferromagnets in our tests, so it is as sure as the calculated order and structure."}, "notes": ["These values belong to the calculated collinear order, which may well not be the real one, and another order would have others.", "The remaining notes are on the crystal's structure and ground state.", "In our tests on five chlorides and bromides, the gap in r²SCAN with a U was up to 1.5 eV too narrow. We have tested no fluoride, whose gap may be several eV too narrow.", "r²SCAN+U can choose the wrong magnetic order, or give one to a crystal that really has none."], "structure": {"origin_choice": 2, "cell": {"a": 7.517, "b": 12.644, "c": 14.317}, "sites": [["Sr", "4a", 0, 0.25, 0.25], ["Sr", "8g", 0, 0.25, 0.5341], ["Sr", "8h", 0.25, 0, 0.1167], ["Co", "8h", 0.25, 0, 0.3668], ["F", "16i", 0.0391, 0.0893, 0.869], ["F", "16i", 0.1413, 0.0813, 0.463], ["F", "16i", 0.1684, 0.0869, 0.2691], ["F", "16i", 0.1874, 0.1983, 0.1008]], "relaxed_in": "r²SCAN+U (U = 2.3 eV on Co)", "starting_structure": "a guess, made by putting other elements into another crystal's structure, and relaxing or resizing it with learned potentials"}, "values": {"is_altermagnet": false, "largest_spin_moment_within_a_sphere_μB": 3.15, "best_other_order_less_best_altermagnet_meV_per_magnetic_atom": -0.6}, "ground_state": {"method": "r²SCAN+U", "program": "dft", "energy_above_hull_meV_per_atom": 2, "magnetic_order": "antiferromagnetic"}, "notes_on_the_results": {"notes": ["In the calculated order, spins are opposed in all of the Co–Co pairs at 5.03 Å and in all at 5.35 Å. The real crystal's pattern can be another.", "It isn't an altermagnet, since an inversion takes one spin's atoms to the other's, which makes the two spins' bands the same at every k-point. Of the orders that were searched, the best altermagnet lies 0.6 meV per Co higher. That compares the best order of each sort on the structure and k-points of the search's rougher runs, and so leaves out what each gains by relaxing."]}}